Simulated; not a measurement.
{"formula": "Tl3YPu2S6", "space_group": "C2/m", "property": "band gap", "method": {"name": "HSE06, without phonons or spin–orbit coupling", "program": "dft", "known_error": "We have no test on such magnets, and in our tests on four magnetic dioxides of actinides HSE06 missed the measured gap by 0.3 eV on average."}, "notes": ["Whether the gap is direct is judged in the zone of the magnetic cell, which is 4 times as large as the crystal's primitive cell and folds its bands.", "Spin–orbit coupling, which is left out, splits a partly filled f shell, and may change this gap markedly.", "The remaining notes are on the crystal's structure and ground state.", "A partly filled 5f shell has several states in r²SCAN, and a calculation can end in one that is up to 0.1 eV per atom above the lowest, with another gap and another ranking of the magnetic orders.", "r²SCAN puts the filled 5f levels of plutonium too high and the empty ones too low, so the real gap may be much wider than r²SCAN's.", "r²SCAN+rVV10 can choose the wrong magnetic order, or give one to a crystal that really has none."], "caution": "The crystal's structure or ground state is in some doubt; see the notes after the results.", "structure": {"cell": {"a": 7.055, "b": 12.207, "c": 7.758, "beta": 107.59}, "sites": [["Tl", "2a", 0, 0, 0], ["Tl", "4g", 0, 0.3325, 0], ["Y", "2d", 0, 0.5, 0.5], ["Pu", "4h", 0, 0.1666, 0.5], ["S", "4i", 0.239, 0, 0.702], ["S", "8j", 0.2313, 0.3358, 0.7009]], "relaxed_in": "r²SCAN+rVV10", "starting_structure": "a calculated one from the Alexandria database"}, "values": {"band_gap_eV": 2.51, "gap_type": "direct", "least_direct_gap_eV": 2.51, "band_gap_with_spin_orbit_eV": null}, "ground_state": {"method": "r²SCAN+rVV10", "program": "dft", "energy_above_hull_meV_per_atom": 0, "band_gap_eV": 0.87, "band_gap_with_spin_orbit_eV": 0.7, "magnetic_order": "antiferromagnetic"}, "notes_on_the_results": {"notes": ["HSE06 with spin–orbit coupling isn't set up here for magnets. The change that the coupling makes in r²SCAN+rVV10 would leave a gap of 2.34 eV, but what it does to this partly filled shell there needn't hold in HSE06.", "The remaining notes are on the crystal's structure and ground state.", "The ground state's moments on plutonium are the spins alone, without the orbital moments that spin–orbit coupling brings. The real moments on plutonium, and their order, may be quite different, or they may vanish.", "In its magnetic order, a distortion shifts atoms by up to 0.02 Å, which is averaged out in the structure that is given.", "The ground state's band edges weren't searched for again with spin–orbit coupling, so its gap with that may be too wide."]}, "run_times": {"this_property": ["HSE06 single point with band energies, with its SCF unconverged, 2 runs (48 atoms, 4 k-points, bands at 5 k-points, spin-polarised): 12 to 33 min each on 32 vCPUs (Intel Xeon).", "PBEsol+U single point, with its SCF unconverged, 2 runs (48 atoms, 3 k-points, spin-polarised): 8.4 to 8.8 min each on 4 vCPUs (Intel Xeon).", "PBEsol+U single point (48 atoms, 3 k-points, spin-polarised): 6.8 min on 16 vCPUs (Intel Xeon).", "PBEsol+U single point (48 atoms, 3 k-points, spin-polarised): 1.7 min on 4 vCPUs (Intel Xeon).", "PBEsol+U search for the lowest filling of the orbitals (48 atoms, 3 k-points, spin-polarised, light settings): 6.5 min on 16 vCPUs (Intel Xeon).", "HSE06 single point with band energies (48 atoms, 4 k-points, bands at 5 k-points, spin-polarised): 74 min on 32 vCPUs (Intel Xeon).", "Together these used 68 vCPU-hours."]}}